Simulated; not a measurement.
{"formula": "Fe2Pd8Sb", "space_group": "C2/m", "property": "magnetic ground state among collinear orders", "method": {"name": "r²SCAN", "program": "dft", "known_error": "On metals of V to Ni other than oxides and halides in our tests, it told rightly whether a magnet has a net moment or is an antiferromagnet in 82 of 96, made strong magnets' net moments 14% too large on average, and gave moments to 13 of 22 that have no magnetic order. Its competing phases and elements may have used any of our builds. Put on one zero, their energies agreed within 0.13 meV per atom in nine of ten, but about one magnetic run in fifty ended in another state."}, "notes": ["The moments are spins alone, and a site's is that within a sphere whose radius is about 0.4 of its atom's shortest bond.", "A label such as Pd1 counts that element's sites, in the structure's order.", "The values with spin–orbit coupling rest on a further run, with no atom moved and the spins started along c. All the others leave it out.", "Moments that are too large can reverse the polarisation's sign, as they do in iron.", "r²SCAN puts the magnetic metals Cr, Fe and Co too low in energy beside many of their compounds, so one that has been made can seem unstable, most of all where that element is among its competing phases.", "In our tests r²SCAN made most magnetic metals' net moments too large, a few by over half. A weak moment can be several times too large, and even a large one may not be real."], "caution": "Some of these results are doubtful; see the notes after them.", "values": {"magnetic_order": "ferromagnetic", "kind_of_order_is_decided_in_this_method": true, "net_moment_μB_per_formula_unit": 8.15, "magnetisation_T": 0.57, "site_moments_μB": {"Fe": 3.49, "Pd1": 0.19, "Pd2": 0.18, "Pd3": 0.25, "Pd4": 0.1}, "spin_polarisation_at_fermi_level_percent": -42, "with_spin_orbit": {"sizes_of_spin_moments_μB": {"Fe": 3.5, "Pd": {"from": 0.12, "to": 0.27}}, "net_spin_moment_μB_per_formula_unit": 8.32}, "without_it_on_the_same_k_points": {"sizes_of_spin_moments_μB": {"Fe": 3.5, "Pd": {"from": 0.12, "to": 0.27}}, "net_spin_moment_μB_per_formula_unit": 8.34}, "list_of_orders": [{"order": "parallel spins", "energy_meV_per_magnetic_atom": 0}, {"order": "spins opposed in none of the Fe–Fe pairs at 3.01 Å, none at 4.61 Å and half at 5.88 Å", "energy_meV_per_magnetic_atom": 9.7}, {"order": "spins opposed in none of the Fe–Fe pairs at 3.01 Å, none at 4.61 Å and all at 5.88 Å", "energy_meV_per_magnetic_atom": 21}, {"order": "spins opposed in none of the Fe–Fe pairs at 3.01 Å, all at 4.61 Å and none at 5.88 Å", "energy_meV_per_magnetic_atom": 33}, {"order": "spins opposed in all of the Fe–Fe pairs at 3.01 Å, none at 4.61 Å and none at 5.88 Å", "energy_meV_per_magnetic_atom": 72}]}, "structure": {"cell": {"a": 13.874, "b": 4.041, "c": 6.157, "beta": 106.01}, "sites": [["Fe", "4i", 0.2795, 0, 0.3483], ["Pd", "4i", 0.1002, 0, 0.4665], ["Pd", "4i", 0.1803, 0, 0.9244], ["Pd", "4i", 0.3446, 0, 0.7786], ["Pd", "4i", 0.4563, 0, 0.2644], ["Sb", "2a", 0, 0, 0]], "relaxed_in": "r²SCAN", "starting_structure": "a calculated one from the Alexandria database"}, "ground_state": {"method": "r²SCAN", "program": "dft", "energy_above_hull_meV_per_atom": 24}, "notes_on_the_results": {"notes": ["By their coarse meshes of k-points, the list's energies can be several meV off.", "The polarisation is averaged over about 0.1 eV, and is negative since it favours the minority spin.", "This is the lowest state found from 14 collinear starts. The list's distances and energies, per Fe, are from rougher runs with fewer k-points, on the structure relaxed from parallel spins. With the two compared states relaxed and with the full k-points, the best other state of short period (spins opposed in none of the pairs at 3.01 Å, none at 4.61 Å and all at 5.88 Å) lies 22 meV per Fe higher. An order that turns over less often, as with two layers up and two down, or unevenly, as with one spin in four, lies closer to parallel spins, at +8.2 meV per Fe with the full k-points, but isn't counted as the best other state. The list leaves out further states, from +46 up."]}}